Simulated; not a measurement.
{"formula": "BaSr2Mg2", "space_group": "Cmcm", "property": "electric field gradients and quadrupole couplings", "method": {"name": "r²SCAN", "program": "dft", "known_error": "In our tests on 74 crystals, 83 quadrupole couplings of various elements lay typically 10% from the measured ones, and within 25% four times in five, though small ones can be far off."}, "notes": ["The gradients are for atoms at rest. Vzz is the tensor's principal value of largest size. A coupling is the size of eQVzz/h, for the isotope's tabulated quadrupole moment Q (Stone, IAEA, INDC(NDS)-0833, 2021). A site's number counts its element's sites in the structure's order."], "caution": "Some of these results are doubtful; see the notes after them.", "values": {"sites": {"Ba": {"Vzz_1e21_V_per_m2": 2.16, "asymmetry": 0.95, "isotope": "137Ba", "quadrupole_coupling_size_MHz": 12.3, "highest_NQR_line_MHz": 7.03}, "Sr1": {"Vzz_1e21_V_per_m2": 3.35, "asymmetry": 0.41, "isotope": "87Sr", "quadrupole_coupling_size_MHz": 24.7, "highest_NQR_line_MHz": 4.06}, "Sr2": {"Vzz_1e21_V_per_m2": 0.49, "asymmetry": 0.29, "isotope": "87Sr", "quadrupole_coupling_size_MHz": 3.58, "highest_NQR_line_MHz": 0.592}, "Mg1": {"Vzz_1e21_V_per_m2": -0.1, "asymmetry": 0.93, "Vzz_axis": "along a", "isotope": "25Mg", "quadrupole_coupling_size_MHz": 0.473, "highest_NQR_line_MHz": 0.127}, "Mg2": {"Vzz_1e21_V_per_m2": -0.22, "asymmetry": 0.04, "Vzz_axis": "along c", "isotope": "25Mg", "quadrupole_coupling_size_MHz": 1.05, "highest_NQR_line_MHz": 0.316}}}, "structure": {"cell": {"a": 4.218, "b": 32.536, "c": 6.246}, "sites": [["Ba", "4c", 0, 0.1424, 0.25], ["Sr", "4c", 0, 0.7743, 0.25], ["Sr", "4c", 0, 0.9552, 0.25], ["Mg", "4c", 0, 0.3659, 0.25], ["Mg", "4c", 0, 0.5472, 0.25]], "relaxed_in": "r²SCAN", "starting_structure": "a calculated one from the Alexandria database"}, "ground_state": {"method": "r²SCAN", "program": "dft", "energy_above_hull_meV_per_atom": 60, "magnetic_order": "none"}, "notes_on_the_results": {"notes": ["At Mg1, a coarser mesh of k-points changes the gradient by 6%.", "At Ba, Sr1 and Sr2, a coarser mesh of k-points may change the gradient by up to a quarter, or by 0.04 × 10²¹ V/m² where it is small.", "Where the asymmetry is near 1, Vzz's sign and axis say little."]}, "run_times": {"this_property": ["r²SCAN single point with electric field gradients, 2 runs (10 atoms): 24 s (450 k-points) and 31 s (1,120 k-points) on 16 vCPUs."]}}